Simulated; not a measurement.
{"formula": "Te2SO4F6", "space_group": "P2_12_12_1", "property": "refractive index and optical absorption", "method": {"name": "r²SCAN by independent particles, moved to HSE06's gap, without excitons, local fields, phonons or spin–orbit coupling", "program": "dft", "known_error": "In our tests on 54 crystals with direct gaps over 1.2 eV, it missed the refractive index measured below the gap by 3% on average, while Abbe numbers were about a quarter too high, and absorption near the edge was often only half the measured."}, "notes": ["If p, d or f levels of Te form a band edge, spin–orbit coupling mixes them, which can brighten a weak or forbidden transition, though not one that parity forbids.", "Coordinates of k are in the reciprocal axes of the conventional cell.", "The remaining notes are on the crystal's structure and ground state.", "The gap in r²SCAN is typically 20 to 30% too narrow, by our tests.", "With spin–orbit coupling a gap in r²SCAN is usually too narrow, so it needn't be nearer the real one than the gap without."], "caution": "Some of these results are doubtful; see the notes after them.", "values": {"refractive_index_at_long_wavelengths": 1.66, "electronic_permittivity": 2.77, "refractive_index_at_589_nm": 1.69, "refractive_index_at_589_nm_by_polarisation": {"along a": 1.65, "along b": 1.7, "along c": 1.72}, "birefringence_at_long_wavelengths": 0.069, "birefringence_at_589_nm": 0.076, "abbe_number": 38, "onset_of_direct_absorption_at_1_per_μm_eV": 5.74, "onset_above_band_gap_eV": 0.08, "onset_of_direct_absorption_at_10_per_μm_eV": 5.81, "direct_absorption_at_589_nm_per_μm": 0, "efficiency_of_an_ideal_solar_cell_0.5_μm_thick_by_direct_absorption_percent": 0.0}, "structure": {"cell": {"a": 9.019, "b": 9.086, "c": 9.698}, "sites": [["Te", "4a", 0.0446, 0.1529, 0.0336], ["Te", "4a", 0.0632, 0.6724, 0.9165], ["S", "4a", 0.1597, 0.4589, 0.2165], ["O", "4a", 0.0445, 0.3508, 0.1754], ["O", "4a", 0.1327, 0.5081, 0.3604], ["O", "4a", 0.1586, 0.5865, 0.1229], ["O", "4a", 0.1915, 0.6108, 0.7138], ["F", "4a", -0.0067, 0.9766, 0.6027], ["F", "4a", 0.0857, 0.9704, 0.9406], ["F", "4a", 0.0656, 0.2213, 0.7298], ["F", "4a", 0.1057, 0.2005, 0.4721], ["F", "4a", 0.1515, 0.0767, 0.1805], ["F", "4a", 0.2297, 0.2195, 0.9672]], "relaxed_in": "r²SCAN", "starting_structure": "a calculated one from the Materials Project"}, "ground_state": {"method": "r²SCAN", "program": "dft", "energy_above_hull_meV_per_atom": 0, "magnetic_order": "none"}, "notes_on_the_results": {"notes": ["Every transition is moved up by 0.97 eV, which makes the least direct gap 5.73 eV, as in HSE06. The band gap in HSE06 is 5.67 eV, and without phonons nothing is absorbed between the two.", "The transition across r²SCAN's least direct gap, at a point near k = (0, 0, 0.22), is forbidden or nearly so: its Kane energy 2|p|²/m is under 0.01 eV. The first transition at that point whose mean Kane energy is 1 eV or more lies 0.09 eV higher. But absorption is strong just above that gap, so the transition across the least direct gap doesn't describe the edge.", "The polarisations' onsets lie close together: their spread, from where one reaches 1 per μm to where all do, is 0.05 eV.", "Up to 13 eV, the mean ε₂, smoothed, has 5 peaks, of which the lowest in energy and the most prominent are 1.7 at 6.2 eV, 3.2 at 7.3 eV, 3.0 at 8.4 eV and 2.6 at 11.6 eV.", "Spin–orbit coupling, which is left out, narrows the least direct gap by 0.18 eV, and may move the onsets by as much.", "The onsets share the error of HSE06's gap. In our tests on crystals other than halides to which it gave 4 to 6 eV, HSE06 missed 14 measured band gaps by 0.4 eV on average, nearly always too narrow, and 28 edges of absorption by as much, either way.", "The remaining notes are on the crystal's structure and ground state.", "The ground state's band edges weren't searched for again with spin–orbit coupling, so its gap with that may be too wide."]}, "run_times": {"this_property": ["HSE06 single point with band energies (52 atoms, 8 k-points, bands at 6 k-points): 2.1 min on 32 vCPUs (AMD EPYC).", "r²SCAN single point with independent-particle optics, 2 runs (52 atoms, 3×3×3 k-mesh): 67 s (1 k-point for the optics, 102 empty bands) and 12 min (164 empty bands) on 16 vCPUs (AMD EPYC).", "Together these used 4.6 vCPU-hours."]}}